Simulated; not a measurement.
{"formula": "Ge7Si25", "space_group": "P1", "property": "surface energy and band edges", "of": {"face": "(0 0 1)", "terminations": ["Ge2Si2, with GeSi3 at 1.38 Å, Ge2Si2 at 2.77 Å and 4 Si at 4.15 Å beneath it as cut", "GeSi3, with GeSi3 at 1.37 Å and 4 Si at 2.74 Å beneath it as cut"]}, "method": {"name": "r²SCAN on a slab, with HSE06 for the band edges that are marked so", "program": "dft", "known_error": "In our tests on ten faces, ionisation energies were on average 0.4 eV off in HSE06 and 0.8 in r²SCAN, and up to 1.1 and 1.7 too low (MgO), and seven faces' affinities 0.3 and 0.4 eV off on average, and up to 0.9 and 1.2; the surface energy is untested."}, "notes": ["The band edges are the crystal's own, and leave out the face's states in the gap, which either side may hold.", "The cut breaks 6.6 Ge–Si (2.39 to 2.40 Å), 5.0 Si–Si (2.35 to 2.36 Å) and 1.7 Ge–Ge (2.43 Å) bonds per nm², for the two new faces together.", "The slab's two sides differ, so its energy and stress are their means, and any pair of numbers is in the order of the terminations.", "The slab is bare and stoichiometric. A learned potential (PET-OMat) chose its cut and starting positions, from which r²SCAN relaxed it, with its middle held. A reconstruction may have been missed."], "caution": "Some of these results are doubtful; see the notes after them.", "values": {"mean_surface_energy_J_per_m2": 1.35, "ionisation_energy_eV": [4.88, 4.98], "electron_affinity_eV": [4.15, 4.25], "ionisation_energy_hse06_eV": [5.08, 5.18], "electron_affinity_hse06_eV": [4.0, 4.1], "empty_surface_states_below_conduction_bottom_eV": 0.63, "mean_tensile_surface_stress_averaged_over_directions_N_per_m": 1.0, "outer_atoms_move_out_from_slab_middle_A": [{"Si": {"least": -0.66, "greatest": 0.07}, "Ge": {"least": -0.48, "greatest": 0.33}}, {"Si": {"least": -0.59, "greatest": 0.15}, "Ge": -0.52}]}, "structure": {"cell": {"a": 7.762, "b": 8.677, "c": 11.642, "alpha": 107.35, "beta": 90.01, "gamma": 116.57}, "sites": [["Ge", "1a", 0, 0, 0], ["Ge", "1a", 0.0375, 0.5658, 0.1286], ["Ge", "1a", 0.309, 0.1231, 0.747], ["Ge", "1a", 0.4374, 0.3738, 0.2505], ["Ge", "1a", 0.5945, 0.1821, 0.875], ["Ge", "1a", 0.6874, 0.8759, 0.2529], ["Ge", "1a", 0.7506, 0.5036, 0], ["Si", "1a", 0.0639, 0.6243, 0.7502], ["Si", "1a", 0.0932, 0.19, 0.8745], ["Si", "1a", 0.1254, 0.2509, 0.5012], ["Si", "1a", 0.1536, 0.8068, 0.6235], ["Si", "1a", 0.1919, 0.8805, 0.2548], ["Si", "1a", 0.2166, 0.4372, 0.377], ["Si", "1a", 0.2522, 0.4998, 0.9981], ["Si", "1a", 0.2821, 0.0585, 0.1259], ["Si", "1a", 0.3451, 0.687, 0.8748], ["Si", "1a", 0.3745, 0.7493, 0.5008], ["Si", "1a", 0.4083, 0.3161, 0.6234], ["Si", "1a", 0.4684, 0.9411, 0.38], ["Si", "1a", 0.499, 0.9956, 0.0025], ["Si", "1a", 0.5281, 0.5622, 0.1241], ["Si", "1a", 0.5626, 0.6259, 0.7488], ["Si", "1a", 0.6278, 0.2527, 0.5021], ["Si", "1a", 0.657, 0.8115, 0.6237], ["Si", "1a", 0.7219, 0.4376, 0.3766], ["Si", "1a", 0.7805, 0.0645, 0.1269], ["Si", "1a", 0.815, 0.1227, 0.7478], ["Si", "1a", 0.8432, 0.6866, 0.8707], ["Si", "1a", 0.8755, 0.748, 0.5001], ["Si", "1a", 0.9077, 0.3129, 0.6261], ["Si", "1a", 0.9374, 0.3735, 0.2525], ["Si", "1a", 0.9726, 0.9389, 0.3784]], "relaxed_in": "r²SCAN", "starting_structure": "a calculated one from the Open Quantum Materials Database", "slab": {"atoms": 64, "thickness_A": 21.9, "surface_cell": {"a": 7.76, "b": 8.68, "gamma": 63.4}}}, "ground_state": {"method": "r²SCAN", "program": "dft", "energy_above_hull_meV_per_atom": 6, "magnetic_order": "none"}, "notes_on_the_results": {"notes": ["Relaxing forms new Si–Si bonds of 2.35 Å in place of severed ones.", "It moves Si atoms by up to 1.2 Å, so the values are of a face that has rearranged, and may no longer end as it was cut.", "Another cut of this face gives 1.33 J/m², as the mean of its two sides.", "The remaining notes are on the crystal's structure and ground state.", "At its size, the gap in r²SCAN is typically 20 to 40% too narrow, by our tests, and can be under half the real one."]}, "run_times": {"this_property": ["The learned potential PET-OMat, first guess at the structure, which DFT may not use (32 atoms): 11 s on 4 vCPUs (AMD EPYC).", "The learned potential PET-OMat, screening and relaxations of candidate slabs, 4 runs: from 98 s (at most 128 atoms, 1 face) to 8.3 min (at most 128 atoms, 18 faces) on 16 vCPUs, summing to 15 min.", "r²SCAN single point, 26 runs: from 10 s (32 atoms, 6 k-points, cell with vacuum) to 7.0 min (192 atoms, 16 k-points, cell with vacuum) on 16 vCPUs (AMD EPYC), summing to 56 min.", "r²SCAN relaxation in a fixed cell, 10 runs (cell with vacuum): from 23 s (32 atoms, 9 k-points, 6 steps) to 18 min (192 atoms, 10 k-points, 14 steps) on 16 vCPUs (AMD EPYC), summing to 43 min.", "r²SCAN single point with band energies, 4 runs: from 20 s (32 atoms, 24 k-points, bands at 1 k-point) to 77 s (64 atoms, 16 k-points, bands at 20 k-points, cell with vacuum) on 16 vCPUs (AMD EPYC), summing to 3.2 min.", "HSE06 single point with band energies (32 atoms, 18 k-points, bands at 6 k-points): 47 s on 32 vCPUs (AMD EPYC).", "HSE06 single point, 4 runs (cell with vacuum): from 63 s (32 atoms, 6 k-points) to 12 min (128 atoms, 4 k-points) on 16 vCPUs (AMD EPYC), summing to 22 min.", "Together these used 37 vCPU-hours.", "These runs were for 4 cuts of its faces together."]}}